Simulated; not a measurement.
{"formula": "CuInSeS", "space_group": "Cc", "property": "point defect", "of": {"defect": "Se vacancy"}, "method": {"name": "DD-RSH-CAM supercell at one k-point, with the atoms held where r²SCAN left them after a search in PBEsol, and corrected for its size", "program": "VASP 6.6.1, with our DFT code for the band gap and the permittivities, and pydefect 0.10.1 for the correction", "known_error": "Seven anion vacancies' levels were 0.2 eV from measured ones on average."}, "notes": ["Charges from +2 to −2 were calculated, in a supercell of 48 atoms whose images lie 10.6 Å apart. There, at one mean-value k-point, away from Γ, VASP relaxed 13 defect structures with PBEsol, and then, with r²SCAN, the best at each charge that the defect held. A relaxation stops, often at its first step in the second functional, once it is predicted to gain under 4 meV more in the first or 8 meV in the second, and that gain is counted. One that runs out of steps may have up to 50 meV left. The size correction (after Kumagai and Oba) uses a static permittivity of 11.5 to 12.0 by axis, from our DFT code's perturbation theory with r²SCAN. That functional gives this crystal a direct gap of only 0.25 eV, so the permittivity is a rough one, from a coarse k-mesh that avoids the points of high symmetry.", "The remaining notes are on the crystal's structure and ground state.", "r²SCAN puts Cu's and Ag's filled d levels too high, so such a compound's gap is typically 0.6 to 1.1 eV too narrow, and can close."], "caution": "Some of these results are doubtful; see the notes after them.", "structure": {"cell": {"a": 8.006, "b": 8.007, "c": 6.958, "beta": 125.06}, "sites": [["Cu", "4a", 0, 0.1088, 0], ["In", "4a", 0.0193, 0.3709, 0.4992], ["Se", "4a", 0.3713, 0.1419, 0.2489], ["S", "4a", 0.401, 0.3873, 0.7497]], "relaxed_in": "r²SCAN", "starting_structure": "a calculated one from the Open Quantum Materials Database"}, "values": {"host_band_gap_eV": 1.38, "stable_charges": [0], "transition_levels": []}, "ground_state": {"method": "r²SCAN", "program": "our DFT code", "energy_above_hull_meV_per_atom": 2, "magnetic_order": "none"}, "notes_on_the_results": {"notes": ["Those differ slightly, which adds to the error of any difference between the runs, and can by itself fail a check.", "VASP then ran DD-RSH-CAM on two of the defect's structures and on the perfect cell, with the atoms held. Those are the states that were stable in r²SCAN or might become so, and the hybrid hasn't tested any other charge. The valence-band top is the perfect cell's highest level, moved by r²SCAN's step from its k-point to the true top, and the gap of 1.4 eV is DD-RSH-CAM's by our DFT code. DD-RSH-CAM's share of exact exchange falls from 100% at short range to 10% at long range, which is the inverse of the crystal's electronic permittivity, and is half way between at 0.4 Å. In our tests DD-RSH-CAM gives Cu₂O its measured gap, but makes those of CuCl, CuBr and CuI 0.5 to 0.8 eV too wide.", "The defect is neutral at every Fermi level, with no level found in the gap. No positive state was found to be stable in the gap. No negative state was found to be stable in the gap.", "Counting from the valence-band top, the study from r²SCAN's energies, in HSE06's gap of 1.0 eV, has no level in the gap.", "At a charge of 0, its 2 nearest Cu (at first 2.45 Å away) move about 0.5 Å outwards, and its 2 nearest In (at first 2.60 Å away) move about 0.45 Å inwards."]}, "run_times": {"this_property": ["Our DFT code, r²SCAN DFPT permittivity and Born charges with their ground state (8 atoms, 200 k-points, 847-point k-mesh for the density and further k-points of its own for the field's response): 1.8 min on 16 vCPUs (AMD EPYC).", "Our DFT code, RPA@r²SCAN dielectric matrix at one q-point with its ground state (8 atoms, 4 k-points, 762 empty bands, 150 eV screening cutoff): 23 s on 16 vCPUs (Intel Xeon).", "Our DFT code, DD-RSH-CAM single point (8 atoms, 75 k-points): 2.2 min on 16 vCPUs (AMD EPYC).", "Our DFT code, DD-RSH-CAM's screened stand-in single point with band energies (8 atoms, 75 k-points, bands at 1 k-point): 1.9 min on 16 vCPUs (Intel Xeon).", "Our DFT code, r²SCAN single point (8 atoms, 60 k-points): 11 s on 4 vCPUs (AMD EPYC).", "Our DFT code, HSE06 single point with band energies (8 atoms, 75 k-points, bands at 1 k-point): 77 s on 16 vCPUs (AMD EPYC).", "Our DFT code, r²SCAN single point with band energies (8 atoms, 5×5×5 k-mesh, bands at 4 k-points): 16 s on 4 vCPUs (AMD EPYC).", "Our DFT code, r²SCAN DFPT permittivity and Born charges with their ground state (8 atoms, 48 k-points): 2.9 min on 16 vCPUs (AMD EPYC).", "Our DFT code, r²SCAN DFPT Γ-point phonons with their ground state (8 atoms, 48 k-points): 13 min on 16 vCPUs (AMD EPYC).", "pydefect, finite-size charge corrections, 12 runs: 2 to 3 s each on 4 vCPUs, summing to 27 s.", "Its runs, timed or not, include those on the perfect crystal, and the semilocal search for the defect's structures."]}}